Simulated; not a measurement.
{"formula": "FeZn8", "space_group": "I4/mmm", "property": "Bader charges", "method": {"name": "r²SCAN, with Bader's analysis of the density", "program": "our DFT code", "known_error": "In our tests on over 100 crystals, our DFT code's and VASP's mean charges of an element differed by 0.01 e in the median, and by about 0.3 e at most, in perchlorates, where our DFT code's match a calculation with all the electrons."}, "notes": ["Sites are numbered by element in the order of the structure's list, and are given only where an element's atoms differ by 0.05 e or more.", "A Bader charge is not an oxidation state: in a salt it's usually smaller, and in an alloy it also counts how the atoms share the space.", "Our own script averages the atoms' charges, and gives any maximum of the density on a bond between two like atoms of a non-metal or metalloid to those atoms.", "Electrons between the atoms, as in an electride, count as an atom's unless the density has a maximum there.", "The remaining notes are on the crystal's structure and ground state.", "r²SCAN puts the magnetic metals Cr, Fe and Co too low in energy beside many of their compounds, so one that has been made can seem unstable, most of all where that element is among its competing phases.", "r²SCAN can give a metal moments that are too large, or that the real one lacks, and can choose the wrong order."], "caution": "The crystal's structure or ground state is in some doubt; see the notes after the results.", "values": {"mean_charges_e": {"Fe": 0.1, "Zn": -0.01}, "charges_of_unlike_sites_e": {"Zn1": 0.02, "Zn2": -0.05}, "mean_basin_volumes_Å3": {"Fe": 13.2, "Zn": 13.7}}, "structure": {"cell": {"a": 8.053, "c": 3.785}, "sites": [["Fe", "2a", 0, 0, 0], ["Zn", "8h", 0.3351, 0.3351, 0], ["Zn", "8i", 0.3321, 0, 0]], "relaxed_in": "r²SCAN", "starting_structure": "a calculated one from the Alexandria database"}, "ground_state": {"method": "r²SCAN", "program": "our DFT code", "energy_above_hull_meV_per_atom": 39, "magnetic_order": "antiferromagnetic"}, "notes_on_the_results": {"notes": ["The remaining notes are on the crystal's structure and ground state.", "The crystal's relaxation began in space group C2/m with 9 atoms in the primitive cell, and ended within 0.03 Å of the higher symmetry of space group I4/mmm.", "In its magnetic order, a distortion strains the crystal by up to 0.3%, which is averaged out in the structure that is given."]}, "run_times": {"this_property": ["Our DFT code, r²SCAN single point with Bader charges (18 atoms, 324 k-points, spin-polarised): 43 s on 16 vCPUs (AMD EPYC)."]}}